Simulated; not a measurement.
{"formula": "PbInCrCl6", "space_group": "P312", "property": "Bader charges", "method": {"name": "r²SCAN+U+rVV10 (U = 1 eV on Cr), with Bader's analysis of the density", "program": "our DFT code", "known_error": "In our tests on over 100 crystals, our DFT code's and VASP's mean charges of an element differed by 0.01 e in the median, and by about 0.3 e at most, in perchlorates, where our DFT code's match a calculation with all the electrons."}, "notes": ["A Bader charge is not an oxidation state: in a salt it's usually smaller, and in an alloy it also counts how the atoms share the space.", "Our own script averages the atoms' charges, and gives any maximum of the density on a bond between two like atoms of a non-metal or metalloid to those atoms.", "The values leave out spin–orbit coupling.", "The remaining notes are on the crystal's structure and ground state.", "In our tests on five chlorides and bromides, the gap in r²SCAN with a U was up to 1.5 eV too narrow.", "r²SCAN+U+rVV10 can choose the wrong magnetic order, or give one to a crystal that really has none."], "values": {"mean_charges_e": {"Pb": 1.34, "In": 0.87, "Cr": 1.66, "Cl": -0.65}, "mean_basin_volumes_Å3": {"Pb": 24.8, "In": 30.5, "Cr": 9.3, "Cl": 31.6}}, "structure": {"cell": {"a": 6.935, "c": 6.287}, "sites": [["Pb", "1a", 0, 0, 0], ["In", "1d", "1/3", "2/3", 0.5], ["Cr", "1e", "2/3", "1/3", 0], ["Cl", "6l", 0.3883, 0.0588, 0.7776]], "relaxed_in": "r²SCAN+U+rVV10 (U = 1 eV on Cr)", "starting_structure": "a calculated one from the Alexandria database"}, "ground_state": {"method": "r²SCAN+U+rVV10", "program": "our DFT code", "energy_above_hull_meV_per_atom": 84, "magnetic_order": "antiferromagnetic"}, "notes_on_the_results": {"notes": ["The basins leave out 3% of the cell, where the density is under 0.001 electrons per bohr³."]}, "run_times": {"this_property": ["Our DFT code, r²SCAN+U+rVV10 single point with Bader charges (18 atoms, 96 k-points, spin-polarised): 66 s on 16 vCPUs (Intel Xeon)."]}}